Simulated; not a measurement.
{"formula": "CsBF4", "space_group": "Pnma", "property": "barrier to an ion's migration", "of": {"ion": "Cs", "charge": 1, "mechanism": "interstitial", "path": "the easiest"}, "method": {"name": "a search for hops in the learned potential PET-MAD, which gave no path to be calculated in r²SCAN", "program": "UPET 0.3.1 and ASE 3.30", "known_error": "For insulators' own interstitials we have compared only four barriers with measurements, and plain r²SCAN was 0.2 to 0.4 eV too low for F in three fluorites, and 0.06 for Ag in AgBr."}, "notes": ["Within one search, any second potential only recalculates the energies, with no atom moved, and its figures aren't given here.", "The remaining notes are on the crystal's structure and ground state.", "The gap of a halide in r²SCAN is typically 25 to 35% too narrow, by our tests."], "caution": "The crystal's structure or ground state is in some doubt; see the notes after the results.", "values": {"barrier_eV": null}, "structure": {"cell": {"a": 9.73, "b": 5.702, "c": 7.653}, "sites": [["Cs", "4c", 0.1967, 0.25, 0.1559], ["B", "4c", 0.0406, 0.25, 0.7047], ["F", "4c", 0.1237, 0.25, 0.556], ["F", "4c", 0.4013, 0.25, 0.8405], ["F", "8d", 0.0693, 0.0494, 0.806]], "relaxed_in": "r²SCAN", "starting_structure": "a measured one from the Crystallography Open Database"}, "ground_state": {"method": "r²SCAN", "program": "dft", "energy_above_hull_meV_per_atom": 0, "magnetic_order": "none"}, "notes_on_the_results": {"notes": ["No barrier is given, since in the learned potential PET-MAD the atoms round the interstitial rearrange too far for it to be followed from site to site. That rests on structures that the potential relaxed and DFT didn't.", "The remaining notes are on the crystal's structure and ground state.", "Learned potentials relaxed some other structures of this formula and put them higher, and DFT didn't calculate them, so one may still be lower."]}, "run_times": {"this_property": ["The learned potential PET-MAD, relaxations and nudged elastic bands for an interstitial's hops, unfinished (49 atoms): 2.2 min on 16 vCPUs (AMD EPYC)."]}}